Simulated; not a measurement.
{"formula": "V8Al7", "space_group": "P4_2/mnm", "property": "relaxed structure and formation energy", "method": {"name": "r²SCAN", "program": "dft", "known_error": "On magnetic metals in our tests, it missed measured formation enthalpies by 0.08 eV per atom and volumes by 2% on average. Its competing phases and elements may have used any of our builds. Put on one zero, their energies agreed within 0.13 meV per atom in nine of ten, but about one magnetic run in fifty ended in another state."}, "notes": ["A learned potential took the relaxation's first steps, and DFT finished it. No distortion of lower symmetry was looked for, except any that an order of spins or orbitals brings, so the crystal may be unstable against one.", "In our tests the cohesive energies of 22 transition metals missed by 0.4 eV per atom on average, and a compound carries its elements' errors in proportion.", "The states at the Fermi level are averaged over about 0.1 eV.", "A label such as V1 counts that element's sites, in the structure's order.", "The formation energy is relative to bcc V and fcc Al.", "Our list of phases has no other structure of this formula, so none was compared.", "r²SCAN can give a metal moments that are too large, or that the real one lacks, and can choose the wrong order."], "structure": {"cell": {"a": 9.402, "c": 4.874}, "sites": [["V", "8i", 0.1189, 0.4671, 0], ["V", "8j", 0.1822, 0.1822, 0.2476], ["Al", "2a", 0, 0, 0], ["Al", "4f", 0.3923, 0.3923, 0], ["Al", "8i", 0.0647, 0.7314, 0]], "relaxed_in": "r²SCAN", "before_relaxation": {"source": "a calculated one from the Open Quantum Materials Database", "space_group": "P4_2/mnm", "cell": {"a": 9.431, "c": 4.835}, "sites": [["V", "8i", 0.1181, 0.4671, 0], ["V", "8j", 0.1821, 0.1821, 0.2453], ["Al", "2a", 0, 0, 0], ["Al", "4f", 0.3913, 0.3913, 0], ["Al", "8i", 0.0652, 0.7313, 0]]}}, "values": {"formation_energy_eV_per_atom": -0.228, "energy_above_hull_meV_per_atom": 113, "cohesive_energy_eV_per_atom": 4.4, "band_gap_eV": 0.0, "states_at_fermi_level_per_eV_per_atom": 0.7, "unenhanced_sommerfeld_coefficient_mJ_per_K2_per_mol_of_atoms": 1.65, "density_g_per_cm3": 4.6, "volume_Å3_per_atom": 14.36, "magnetic_order": "antiferromagnetic", "kind_of_order_is_decided_in_this_method": true, "net_moment_μB_per_formula_unit": 0.0, "dimensions_of_bonding": 3, "is_polar": false, "nearest_neighbours_Å": {"V–V": 2.32, "V–Al": 2.54, "Al–Al": 2.6}, "neighbours": {"V1": "9 V (1 at 2.32 and 8 at 2.94 to 3.02 Å) and 5 Al (2 at 2.54, 1 at 2.66 and 2 at 2.67 Å)", "V2": "6 V (2 at 2.41 to 2.46 and 4 at 3.00 to 3.02 Å) and 8 Al at 2.71 to 3.07 Å", "Al1": "8 Al (4 at 2.60 and 4 at 2.83 Å) and 4 V at 2.71 Å [icosahedron]", "Al2": "8 V (2 at 2.66, 2 at 3.04 and 4 at 3.07 Å) and 7 Al (2 at 2.83, 1 at 2.87 and 4 at 2.90 Å)", "Al3": "8 V at 2.54 to 2.74 Å and 4 Al (1 at 2.60, 1 at 2.71 and 2 at 2.90 Å) [icosahedron]"}, "lowest_mixture_of_other_formulas": [{"formula": "VAl", "space_group": "P2_1/m", "share_of_atoms": 0.867, "formation_energy_eV_per_atom": -0.351, "structure_is_from": "OQMD"}, {"formula": "V3Al", "space_group": "Fm-3m", "share_of_atoms": 0.133, "formation_energy_eV_per_atom": -0.278, "structure_is_from": "our own calculations"}], "energy_above_that_mixture_meV_per_atom": 113}, "notes_on_the_results": {"notes": ["The hull is built from a list of measured and predicted phases of these elements, in the same method. Most of those were relaxed by a learned potential and then loosely by DFT, which in a few left the potential's cell as it was. Where a further search of such a phase's structure and magnetic order ended lower and lowers the hull, that result counts."]}, "run_times": {"relaxation_and_ground_state": ["The learned potential PET-OMat, first guess at the structure, which DFT may not use (30 atoms): 7 s on 4 vCPUs (AMD EPYC).", "r²SCAN single point, 3 runs (30 atoms): from 42 s (108 k-points, light settings) to 72 s (24 k-points, spin-polarised) on 4 vCPUs (Intel Xeon), summing to 3.0 min.", "r²SCAN single point, 14 runs: from 9 s (30 atoms, 128 k-points, light settings) to 1.8 min (60 atoms, 4×4×4 k-mesh, spin-polarised, light settings) on 16 vCPUs, summing to 9.5 min.", "r²SCAN relaxation, 4 runs (30 atoms): from 50 s (90 k-points, 4 steps) to 98 s (90 k-points, spin-polarised, 6 steps) on 16 vCPUs (Intel Xeon), summing to 4.6 min.", "r²SCAN single point with band energies (30 atoms, 250 k-points, bands at 78 k-points, spin-polarised): 2.2 min on 16 vCPUs (Intel Xeon).", "Together these used 4.6 vCPU-hours."]}}